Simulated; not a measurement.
{"formula": "RbNa2ScBr6", "space_group": "R3", "property": "spin–orbit splittings at the band edges", "method": {"name": "r²SCAN with spin–orbit coupling", "program": "dft", "known_error": "In our tests on 11 semiconductors with no atom heavier than tellurium, r²SCAN's split-off energies were typically 5% under the measured ones (in Carrier and Wei, arXiv:cond-mat/0403409), while its gaps are usually too narrow, and its spin splittings have had only one test against measurement (Sakano et al., arXiv:1205.3005)."}, "notes": ["The bands, and so the gap, were made self-consistent with spin–orbit coupling, with no atom moved.", "The remaining notes are on the crystal's structure and ground state.", "The gap of a halide in r²SCAN+rVV10 is typically 25 to 35% too narrow, by our tests."], "structure": {"cell": {"a": 7.364, "c": 20.139}, "sites": [["Rb", "3a", 0, 0, 0], ["Na", "3a", 0, 0, 0.1946], ["Na", "3a", 0, 0, 0.7162], ["Sc", "3a", 0, 0, 0.5257], ["Br", "9b", 0.0299, 0.3643, 0.1193], ["Br", "9b", 0.0904, 0.7342, 0.2748]], "relaxed_in": "r²SCAN+rVV10", "starting_structure": "a calculated one from the Alexandria database"}, "values": {"r²SCAN_gap_without_the_coupling_eV": 3.76, "r²SCAN_gap_with_the_coupling_eV": 3.66, "valence_top_at": "Γ", "conduction_bottom_at": "Γ", "valence_spin_splitting_meV": 0, "valence_spin_splitting_coefficient_α_eV_Å": "under 0.05", "conduction_spin_splitting_meV": 3, "conduction_spin_splitting_coefficient_α_eV_Å": "under 0.05"}, "ground_state": {"method": "r²SCAN+rVV10", "program": "dft", "energy_above_hull_meV_per_atom": 47, "magnetic_order": "none"}, "notes_on_the_results": {"notes": ["Without the coupling, the conduction edge at Γ has three levels within 98 meV. With it, the second pair of levels there lies 90 meV higher than the first, and the third 112 meV higher. The closest fit to one threefold level has a split-off energy of 31 meV. That doesn't count as a value, since unrelated levels can fit so small an energy by chance.", "Without the coupling, the valence edge isn't a threefold level that lies clear of the other bands, so it gets no split-off energy.", "Spins at the valence edge: the band's two branches lie within 1 meV of each other. Near Γ they have no splitting that is linear in k, or one with a coefficient under 0.05 eV Å. The fit gives about 0.046, which is too small to be resolved here.", "Spins at the conduction edge: the band's two branches lie 2.7 meV apart. The edge lies 0.043 Å⁻¹ from Γ, where time reversal makes them meet, and under 1 meV lower than the band there. Near Γ they have no splitting that is linear in k, or one with a coefficient under 0.05 eV Å. The fit gives about 0.032, which is too small to be resolved here."]}, "run_times": {"this_property": ["r²SCAN single point, 2 runs (10 atoms): 10 s (3×3×3 k-mesh) and 17 s (5×5×5 k-mesh) on 4 vCPUs (Intel Xeon).", "r²SCAN single point with band energies, 4 runs (10 atoms, 3×3×3 k-mesh): from 12 s (bands at 15 k-points) to 25 s (bands at 51 k-points) on 4 vCPUs (Intel Xeon), summing to 70 s.", "r²SCAN+SOC single point with band energies (10 atoms, 3×3×3 k-mesh, with a search for the band edges over many further k-points): 23 s on 16 vCPUs (Intel Xeon).", "Together these used 13 vCPU-minutes."]}}